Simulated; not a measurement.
{"formula": "Ba2ZnGa3", "space_group": "Cm", "property": "relaxed structure and formation energy", "method": {"name": "r²SCAN", "program": "dft", "known_error": "On alloys and other crystals with few anions or none in our tests, it missed measured formation enthalpies by 0.05 eV per atom and volumes by 1.5% on average. Its competing phases and elements may have used any of our builds. Put on one zero, their energies agreed within 0.13 meV per atom in nine of ten, but about one magnetic run in fifty ended in another state."}, "notes": ["A learned potential took the relaxation's first steps, and DFT finished it. No distortion of lower symmetry was looked for, except any that an order of spins or orbitals brings, so the crystal may be unstable against one.", "The hull is built from a list of measured and predicted phases of these elements, in the same method. Most of those were relaxed by a learned potential and then loosely by DFT, which in a few left the potential's cell as it was.", "The states at the Fermi level are averaged over about 0.1 eV.", "A label such as Ba1 counts that element's sites, in the structure's order.", "The formation energy is relative to bcc Ba, hcp Zn and α-Ga.", "Our list of phases has no other structure of this formula, so none was compared."], "values": {"formation_energy_eV_per_atom": -0.456, "energy_above_hull_meV_per_atom": 41, "cohesive_energy_eV_per_atom": 2.8, "band_gap_eV": 0.0, "states_at_fermi_level_per_eV_per_atom": 0.51, "unenhanced_sommerfeld_coefficient_mJ_per_K2_per_mol_of_atoms": 1.21, "density_g_per_cm3": 5.89, "volume_Å3_per_atom": 25.82, "magnetic_order": "none", "dimensions_of_bonding": 3, "is_polar": true, "nearest_neighbours_Å": {"Ga–Ga": 2.73, "Zn–Ga": 2.79, "Ba–Ga": 3.28, "Ba–Zn": 3.29}, "neighbours": {"Ba1": "9 Ga at 3.28 to 3.69 Å, 3 Zn (1 at 3.41 and 2 at 3.73 Å) and 2 Ba at 3.80 Å", "Ba2": "3 Zn (2 at 3.29 and 1 at 3.44 Å), 9 Ga at 3.30 to 3.70 Å and 2 Ba at 3.80 Å", "Zn": "4 Ga (2 at 2.79, 1 at 2.82 and 1 at 2.84 Å) and 6 Ba at 3.29 to 3.73 Å", "Ga1": "3 Ga (2 at 2.83 and 1 at 2.84 Å), 1 Zn at 2.84 Å and 6 Ba at 3.28 to 3.69 Å", "Ga2": "2 Ga at 2.73 and 2.84 Å, 2 Zn at 2.79 Å and 6 Ba at 3.32 to 3.70 Å", "Ga3": "3 Ga (1 at 2.73 and 2 at 2.83 Å), 1 Zn at 2.82 Å and 6 Ba at 3.30 to 3.69 Å"}, "lowest_mixture_of_other_formulas": [{"formula": "BaGa2", "space_group": "P6/mmm", "share_of_atoms": 0.525, "formation_energy_eV_per_atom": -0.577, "structure_is_from": "the Materials Project"}, {"formula": "Ba5Ga6", "space_group": "P6_3/mcm", "share_of_atoms": 0.275, "formation_energy_eV_per_atom": -0.515, "structure_is_from": "the Materials Project"}, {"formula": "BaZn5", "space_group": "Cmcm", "share_of_atoms": 0.2, "formation_energy_eV_per_atom": -0.26, "structure_is_from": "the Materials Project"}], "energy_above_that_mixture_meV_per_atom": 41}, "structure": {"cell": {"a": 11.366, "b": 4.863, "c": 7.763, "beta": 133.77}, "sites": [["Ba", "2a", 0, 0, 0], ["Ba", "2a", 0.5035, 0, 0.3792], ["Zn", "2a", 0.1711, 0, 0.7734], ["Ga", "2a", 0.3285, 0, 0.6071], ["Ga", "2a", 0.675, 0, 0.953], ["Ga", "2a", 0.8275, 0, 0.4203]], "relaxed_in": "r²SCAN", "before_relaxation": {"source": "a guess, made by putting other elements into another crystal's structure, and relaxing or resizing it with learned potentials", "space_group": "Cm", "cell": {"a": 11.101, "b": 4.959, "c": 7.425, "beta": 131.93}, "sites": [["Ba", "2a", 0, 0, 0], ["Ba", "2a", 0.4991, 0, 0.3629], ["Zn", "2a", 0.1627, 0, 0.7519], ["Ga", "2a", 0.3315, 0, 0.6153], ["Ga", "2a", 0.6668, 0, 0.9419], ["Ga", "2a", 0.8305, 0, 0.414]]}}, "notes_on_the_results": {"notes": ["The relaxed crystal is itself among the listed phases, one built by analogy with a form of Ca₂ZnGa₃.", "No moments survive from a start with parallel spins."]}, "run_times": {"relaxation_and_ground_state": ["The learned potential PET-MAD, first guess at the structure, which DFT may not use (6 atoms): 12 s on 4 vCPUs (AMD EPYC).", "r²SCAN single point, 4 runs (6 atoms): from 13 s (245 k-points, light settings) to 31 s (576 k-points) on 4 vCPUs (AMD EPYC), summing to 80 s.", "r²SCAN relaxation (6 atoms, 288 k-points, 7 steps): 18 s on 16 vCPUs (AMD EPYC).", "r²SCAN single point with band energies (6 atoms, 288 k-points, bands at 403 k-points): 21 s on 16 vCPUs (AMD EPYC).", "Together these used 17 vCPU-minutes."]}}